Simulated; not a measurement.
{"formula": "Mo2C", "space_group": "Pbcn", "property": "surface energy and work function", "of": {"face": "(0 0 1)", "termination": "Mo, with C at 0.89 Å beneath it as cut"}, "method": {"name": "r²SCAN on a slab", "program": "dft", "known_error": "In our r²SCAN tests, work functions were 0.2 eV too low on average and up to 0.7 (37 faces of 16 crystals), and five elements' mean surface energies within 21% of measurement; compounds' are untested."}, "notes": ["The surface stress is rough: in our test on one face of a metal, it went from 0.8 to 1.9 N/m with the mesh and the thickness.", "The cut breaks 56.0 Mo–Mo (2.87 to 3.03 Å) and 14.0 Mo–C (2.09 Å) bonds per nm², for the two new faces together.", "The slab is bare and stoichiometric. A learned potential (PET-OMat) chose its cut and starting positions, from which r²SCAN relaxed it. A reconstruction may have been missed, and no other thickness was tried."], "structure": {"cell": {"a": 4.722, "b": 6.056, "c": 5.209}, "sites": [["Mo", "8d", 0.2455, 0.1223, 0.0794], ["C", "4c", 0, 0.3776, 0.25]], "relaxed_in": "r²SCAN", "starting_structure": "a calculated one from the Materials Project", "slab": {"atoms": 24, "thickness_A": 10.4, "surface_cell": {"a": 4.72, "b": 6.06, "gamma": 90.0}}}, "values": {"surface_energy_J_per_m2": 3.35, "work_function_eV": 3.64, "tensile_surface_stress_averaged_over_directions_N_per_m": 2.8, "outer_atoms_move_out_from_slab_middle_A": {"Mo": -0.31}}, "measured": ["Measured on Mo2C (phase not stated): work function 4.74 eV."], "ground_state": {"method": "r²SCAN", "program": "dft", "energy_above_hull_meV_per_atom": 0, "magnetic_order": "none"}, "run_times": {"this_property": ["The learned potential PET-OMat, first guess at the structure, which DFT may not use (12 atoms): 12 s on 4 vCPUs (AMD EPYC).", "The learned potential PET-OMat, screening and relaxations of candidate slabs, 3 runs (at most 112 atoms): from 35 s (1 face) to 2.6 min (14 faces) on 16 vCPUs, summing to 3.9 min.", "r²SCAN relaxation in a fixed cell, 4 runs (cell with vacuum): from 58 s (24 atoms, 56 k-points, 6 steps) to 4.3 min (24 atoms, 48 k-points, 12 steps) on 16 vCPUs (AMD EPYC), summing to 11 min.", "r²SCAN single point, 7 runs: from 9 s (12 atoms, 1,452 k-points) to 2.0 min (48 atoms, 64 k-points, cell with vacuum) on 16 vCPUs (AMD EPYC), summing to 4.5 min.", "Together these used 5.3 vCPU-hours.", "These runs were for 4 cuts of its faces together."]}}